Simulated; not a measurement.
{"formula": "NbMn2Pt", "space_group": "P4/mmm", "property": "orbital make-up of the electronic states", "method": {"name": "r²SCAN, with Löwdin's projections of the states", "program": "our DFT code", "known_error": "In our tests on 61 crystals, our DFT code and VASP agreed within 0.05 eV on a centre and 1 point on a share nine times in ten, but another choice of orbitals often changes a share by 10 to 60% of itself, and typically moves a centre by 0.1 eV, or by 0.3 for an early metal's d and 0.7 for a metal's p."}, "notes": ["Our DFT code projects the states on free atoms' orbitals, made orthogonal by Löwdin's method, and our own script averages over energy, so counts and shares are approximate.", "A shell's centre is the mean energy of the middle 80% of its filled states, over all its element's atoms, and its marks are the means around their 10% and 90% points. Its count includes its share of the bonds, so a formally empty shell has one too.", "Energies are from the Fermi level, and states are counted down to −12 eV, or −17 for Nb 4d. A shell may have gaps between its marks, so its centre is a mean and needn't be a level. Weight in a distant band can pull a mark far out, and the centre too.", "Densities of states are of both spins, and are converged to about 5%, except beside narrow peaks and in dips. Those at the Fermi level are averaged over about 0.1 eV, so beside a steep edge they take in its tail.", "The rest of the states lies in shells that aren't named, such as most elements' outer s, or in no orbital, as between the atoms. Most metals' empty p shells aren't projected on, so their neighbours' counts and shares take in part of that weight.", "These states are calculated without spin–orbit coupling, which would split Pt 5d.", "The remaining notes are on the crystal's structure and ground state.", "r²SCAN can give a metal moments that are too large, or that the real one lacks, and can choose the wrong order.", "r²SCAN's large moments on Mn made several metals' volumes over 5% too large in our tests."], "structure": {"cell": {"a": 4.169, "c": 3.449}, "sites": [["Nb", "1a", 0, 0, 0], ["Mn", "2e", 0, 0.5, 0.5], ["Pt", "1c", 0.5, 0.5, 0]], "relaxed_in": "r²SCAN", "starting_structure": "a calculated one from the Alexandria database"}, "values": {"filled_shells": {"Nb 4d": {"electrons_per_atom": 4.4, "centre_eV": -2.55, "lower_mark_eV": -5.2, "upper_mark_eV": -0.7}, "Mn 3d": {"electrons_per_atom": 5.6, "centre_eV": -2.72, "lower_mark_eV": -4.7, "upper_mark_eV": -1.1}, "Pt 5d": {"electrons_per_atom": 9.0, "centre_eV": -3.91, "lower_mark_eV": -5.3, "upper_mark_eV": -1.7}}, "states_at_the_fermi_level_per_eV_per_atom": 0.36, "mean_states_per_eV_per_atom_in_ranges_from_the_fermi_level": {"−1.5 to 0 eV": 0.78, "−0.3 to 0 eV": 0.46, "0 to 0.3 eV": 0.33, "0 to 1.5 eV": 0.78}, "shares_at_the_fermi_level_percent": {"Mn 3d": 34, "Nb 4d": 25, "Pt 5d": 9, "the rest": 32}, "states_at_the_fermi_level_per_eV_per_atom_of_its_element": {"Nb 4d": 0.35, "Mn 3d": 0.24, "Pt 5d": 0.13}}, "ground_state": {"method": "r²SCAN", "program": "our DFT code", "energy_above_hull_meV_per_atom": 75, "magnetic_order": "ferrimagnetic"}, "notes_on_the_results": {"notes": ["Within 1.5 eV of the Fermi level the density of states, per eV and atom and averaged over about 0.1 eV, is highest (1.30) at +1.20 eV. Within 1.5 eV of the Fermi level it is lowest (0.33) at +0.25 eV."]}, "run_times": {"this_property": ["Our DFT code, r²SCAN single point with density of states (4 atoms, 810 k-points, 4,864-point k-mesh for the density of states, spin-polarised): 58 s on 4 vCPUs (AMD EPYC)."]}}